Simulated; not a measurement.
{"formula": "AgCuGaF6", "space_group": "C2/c", "property": "infrared spectrum", "method": {"name": "r²SCAN, from the harmonic vibrations at Γ and the Born charges, with those charges from Berry phases, and with the electronic permittivity in HSE06", "program": "dft", "known_error": "In our tests of r²SCAN on 200 measured infrared and Raman lines of 41 crystals, half of the frequencies were within 1.6% and nine in ten within 7%, soft ones worst, but no intensity was compared with a measurement; none of those tests was on a magnet."}, "notes": ["In our tests HSE06's electronic permittivity was 5% below the measured one in MnO, and 7 to 25% below PBEsol+U's in four oxides.", "By symmetry, the optical modes are 11Ag + 13Bg, seen in Raman spectra alone; and 13Au + 14Bu, seen in infrared spectra alone.", "Only a few kinds of bond are examined in naming a mode's motion, so it may also stretch others.", "The lines are at their harmonic, transverse frequencies. Stability away from Γ wasn't calculated. Intensities are areas, averaged over directions and for a mole of the formula as it's written. A relative one has the largest as 100, and is null where symmetry forbids the line. Brackets give the direction of the field that is absorbed. Only the main shares of the kinetic energy are given.", "The remaining notes are on the crystal's structure and ground state.", "r²SCAN can choose the wrong magnetic order, or give one to a crystal that really has none."], "caution": "The crystal's structure or ground state is in some doubt; see the notes after the results.", "values": {"infrared_active_lines": 27, "strongest_line_cm-1": 412, "its_intensity_km_per_mol": 364, "total_intensity_km_per_mol": 1805, "highest_polar_longitudinal_frequency_cm-1": 576, "lines": [{"frequency_cm-1": 46, "symmetry": "Bg", "relative_intensity": null, "raman_active": true, "kinetic_energy": "F 44%, Cu 28%, Ga 28%"}, {"frequency_cm-1": 48, "symmetry": "Ag", "relative_intensity": null, "raman_active": true, "kinetic_energy": "F 47%, Ga 27%, Cu 26%"}, {"frequency_cm-1": 69, "symmetry": "Au (∥ b)", "relative_intensity": 0, "raman_active": false, "kinetic_energy": "Ag 98%"}, {"frequency_cm-1": 69, "symmetry": "Bg", "relative_intensity": null, "raman_active": true, "kinetic_energy": "F 51%, Cu 28%, Ga 22%"}, {"frequency_cm-1": 72, "symmetry": "Bu (⊥ b)", "relative_intensity": 3, "raman_active": false, "kinetic_energy": "Ag 79%, F 16%"}, {"frequency_cm-1": 75, "symmetry": "Bu (⊥ b)", "relative_intensity": 7, "raman_active": false, "kinetic_energy": "Ag 51%, F 45%"}, {"frequency_cm-1": 89, "symmetry": "Au (∥ b)", "relative_intensity": 5, "raman_active": false, "kinetic_energy": "Ag 77%"}, {"frequency_cm-1": 90, "symmetry": "Bu (⊥ b)", "relative_intensity": 1, "raman_active": false, "kinetic_energy": "Ag 58%, F 23%"}, {"frequency_cm-1": 105, "symmetry": "Bu (⊥ b)", "relative_intensity": 2, "raman_active": false, "kinetic_energy": "F 47%, Ag 30%, Cu 22%"}, {"frequency_cm-1": 107, "symmetry": "Bg", "relative_intensity": null, "raman_active": true, "kinetic_energy": "F 71%, Cu 22%"}, {"frequency_cm-1": 111, "symmetry": "Au (∥ b)", "relative_intensity": 2, "raman_active": false, "kinetic_energy": "Ag 84%"}, {"frequency_cm-1": 125, "symmetry": "Bg", "relative_intensity": null, "raman_active": true, "kinetic_energy": "F 41%, Cu 39%, Ga 20%"}, {"frequency_cm-1": 127, "symmetry": "Bu (⊥ b)", "relative_intensity": 17, "raman_active": false, "kinetic_energy": "Cu 45%, F 37%, Ga 15%"}, {"frequency_cm-1": 136, "symmetry": "Au (∥ b)", "relative_intensity": 0, "raman_active": false, "kinetic_energy": "F 96%"}, {"frequency_cm-1": 140, "symmetry": "Ag", "relative_intensity": null, "raman_active": true, "kinetic_energy": "F 99%"}, {"frequency_cm-1": 176, "symmetry": "Bu (⊥ b)", "relative_intensity": 29, "raman_active": false, "kinetic_energy": "F 74%, Cu 21%"}, {"frequency_cm-1": 178, "symmetry": "Bg", "relative_intensity": null, "raman_active": true, "kinetic_energy": "F 79%, Cu 19%"}, {"frequency_cm-1": 189, "symmetry": "Au (∥ b)", "relative_intensity": 11, "raman_active": false, "kinetic_energy": "F 87%"}, {"frequency_cm-1": 192, "symmetry": "Ag", "relative_intensity": null, "raman_active": true, "kinetic_energy": "F 90%"}, {"frequency_cm-1": 195, "symmetry": "Bg", "relative_intensity": null, "raman_active": true, "kinetic_energy": "F 78%, Ga 22%"}, {"frequency_cm-1": 196, "symmetry": "Bu (⊥ b)", "relative_intensity": 3, "raman_active": false, "kinetic_energy": "F 63%, Ga 25%"}, {"frequency_cm-1": 205, "symmetry": "Ag", "relative_intensity": null, "raman_active": true, "kinetic_energy": "F 100%"}, {"frequency_cm-1": 207, "symmetry": "Au (∥ b)", "relative_intensity": 0, "raman_active": false, "kinetic_energy": "F 93%"}, {"frequency_cm-1": 234, "symmetry": "Bu (⊥ b)", "relative_intensity": 11, "raman_active": false, "kinetic_energy": "F 46%, Cu 28%, Ga 25%"}, {"frequency_cm-1": 240, "symmetry": "Bg", "relative_intensity": null, "raman_active": true, "kinetic_energy": "F 42%, Cu 35%, Ga 23%"}, {"frequency_cm-1": 257, "symmetry": "Au (∥ b)", "relative_intensity": 17, "raman_active": false, "kinetic_energy": "F 54%, Ga 37%"}, {"frequency_cm-1": 258, "symmetry": "Ag", "relative_intensity": null, "raman_active": true, "kinetic_energy": "F 65%, Ga 32%"}, {"frequency_cm-1": 266, "symmetry": "Ag", "relative_intensity": null, "raman_active": true, "kinetic_energy": "F 50%, Cu 35%, Ga 15%"}, {"frequency_cm-1": 275, "symmetry": "Au (∥ b)", "relative_intensity": 5, "raman_active": false, "kinetic_energy": "F 61%, Cu 26%"}, {"frequency_cm-1": 284, "symmetry": "Bg", "relative_intensity": null, "raman_active": true, "kinetic_energy": "F 97%"}, {"frequency_cm-1": 285, "symmetry": "Bu (⊥ b)", "relative_intensity": 0, "raman_active": false, "kinetic_energy": "F 98%"}, {"frequency_cm-1": 292, "symmetry": "Bu (⊥ b)", "relative_intensity": 56, "raman_active": false, "kinetic_energy": "F 60%, Ga 34%"}, {"frequency_cm-1": 292, "symmetry": "Bg", "relative_intensity": null, "raman_active": true, "kinetic_energy": "F 70%, Ga 28%"}, {"frequency_cm-1": 344, "symmetry": "Bg", "relative_intensity": null, "raman_active": true, "kinetic_energy": "F 98%", "motion": "stretches Ga–F"}, {"frequency_cm-1": 346, "symmetry": "Ag", "relative_intensity": null, "raman_active": true, "kinetic_energy": "F 98%", "motion": "stretches Ga–F"}, {"frequency_cm-1": 354, "symmetry": "Bu (⊥ b)", "relative_intensity": 4, "raman_active": false, "kinetic_energy": "F 97%", "motion": "stretches Ga–F"}, {"frequency_cm-1": 356, "symmetry": "Au (∥ b)", "relative_intensity": 0, "raman_active": false, "kinetic_energy": "F 98%", "motion": "stretches Ga–F"}, {"frequency_cm-1": 412, "symmetry": "Au (∥ b)", "relative_intensity": 100, "raman_active": false, "kinetic_energy": "F 77%, Cu 18%", "motion": "stretches Cu–F"}, {"frequency_cm-1": 412, "symmetry": "Ag", "relative_intensity": null, "raman_active": true, "kinetic_energy": "F 77%, Cu 18%", "motion": "stretches Cu–F"}, {"frequency_cm-1": 419, "symmetry": "Bg", "relative_intensity": null, "raman_active": true, "kinetic_energy": "F 84%", "motion": "stretches Ga–F"}, {"frequency_cm-1": 421, "symmetry": "Bu (⊥ b)", "relative_intensity": 61, "raman_active": false, "kinetic_energy": "F 82%", "motion": "stretches Ga–F and Cu–F"}, {"frequency_cm-1": 441, "symmetry": "Bu (⊥ b)", "relative_intensity": 63, "raman_active": false, "kinetic_energy": "F 69%, Cu 17%", "motion": "stretches Cu–F and Ga–F"}, {"frequency_cm-1": 443, "symmetry": "Ag", "relative_intensity": null, "raman_active": true, "kinetic_energy": "F 94%", "motion": "stretches Cu–F"}, {"frequency_cm-1": 443, "symmetry": "Au (∥ b)", "relative_intensity": 34, "raman_active": false, "kinetic_energy": "F 94%", "motion": "stretches Cu–F"}, {"frequency_cm-1": 466, "symmetry": "Bg", "relative_intensity": null, "raman_active": true, "kinetic_energy": "F 75%, Cu 17%", "motion": "stretches Cu–F"}, {"frequency_cm-1": 487, "symmetry": "Ag", "relative_intensity": null, "raman_active": true, "kinetic_energy": "F 87%", "motion": "stretches Ga–F"}, {"frequency_cm-1": 491, "symmetry": "Au (∥ b)", "relative_intensity": 3, "raman_active": false, "kinetic_energy": "F 89%", "motion": "stretches Ga–F"}, {"frequency_cm-1": 512, "symmetry": "Bu (⊥ b)", "relative_intensity": 38, "raman_active": false, "kinetic_energy": "F 79%, Ga 20%", "motion": "stretches Ga–F"}, {"frequency_cm-1": 536, "symmetry": "Bg", "relative_intensity": null, "raman_active": true, "kinetic_energy": "F 70%, Ga 27%", "motion": "stretches Ga–F"}, {"frequency_cm-1": 537, "symmetry": "Ag", "relative_intensity": null, "raman_active": true, "kinetic_energy": "F 93%", "motion": "stretches Ga–F"}, {"frequency_cm-1": 541, "symmetry": "Au (∥ b)", "relative_intensity": 21, "raman_active": false, "kinetic_energy": "F 92%", "motion": "stretches Ga–F"}]}, "structure": {"cell": {"a": 5.409, "b": 8.794, "c": 10.287, "beta": 91.47}, "sites": [["Ag", "4a", 0, 0, 0], ["Cu", "4e", 0, 0.3309, 0.25], ["Ga", "4e", 0, 0.6686, 0.25], ["F", "8f", 0.1244, 0.4998, 0.8519], ["F", "8f", 0.151, 0.193, 0.8623], ["F", "8f", 0.1947, 0.1785, 0.3428]], "relaxed_in": "r²SCAN", "starting_structure": "a calculated one from the Alexandria database"}, "ground_state": {"method": "r²SCAN", "program": "dft", "energy_above_hull_meV_per_atom": 34, "magnetic_order": "antiferromagnetic", "kind_of_order_is_decided_in_this_method": false}, "notes_on_the_results": {"notes": ["The Born charges, as means over directions and each element's atoms, are 1.37 for Ag, 2.03 for Cu, 3.02 for Ga and −1.07 for F. A line's dipole needn't follow from the mean Born charges, since their principal values run from 1.58 to 2.40 for Cu and from −1.51 to −0.55 for F.", "The remaining notes are on the crystal's structure and ground state.", "The crystal's relaxation began in space group P-31c with 18 atoms in the primitive cell, and didn't keep that symmetry.", "The magnetic order is undecided, since the lowest states are too close to rank with confidence.", "The gap depends on the order: in r²SCAN and on the same k-points, another state, with a net moment of 1.0 μB per formula unit, has a gap that is 0.08 eV narrower.", "Against the structure on which the magnetic orders were first compared, the lowest one's relaxation strains the crystal by up to 4.0% and shifts atoms by up to 0.14 Å.", "Without a U, the gap in r²SCAN of a compound with moments on an open d shell can be several times too narrow."]}, "run_times": {"this_property": ["r²SCAN finite-difference Γ-point phonons with their ground state (18 atoms, 108 k-points, spin-polarised): 13 min on 16 vCPUs (AMD EPYC).", "r²SCAN single point with Berry-phase polarisation, 30 runs (18 atoms, 196 k-points, spin-polarised): 21 to 49 s each on 16 vCPUs, summing to 19 min.", "HSE06 single point (18 atoms, 32 k-points, spin-polarised): 67 s on 16 vCPUs (AMD EPYC).", "HSE06 DFPT permittivity and Born charges with their ground state (18 atoms, 32 k-points, further k-points of its own for the field's response, spin-polarised): 6.0 min on 32 vCPUs (AMD EPYC).", "Together these used 12 vCPU-hours."]}}